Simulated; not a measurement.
{"material": "amorphous SiO₂/largely crystalline HfO₂ with an oxide layer of 75% Dy and 25% Al", "family": "dipole layers between amorphous silica and largely crystalline hafnia", "design": {"dopant": "Dy", "codopant": "Al", "share": 25}, "added_cations_1e14_per_cm2": {"Al": 1.81, "Dy": 5.44}, "method": "Learned potentials made this structure. NEP89 quenched the two films, and PET-MAD relaxed them, and then, with every mass set to 25 u, melted the middle of the stack at 5000 K, held it at 3200 K for 4.5 ps, cooled it to 1400 K in 9 ps and then to 100 K, and relaxed it. r²SCAN in our DFT code at 500 eV (PAW, Γ point, dipole correction) then relaxed it for up to 12 steps, towards 0.12 eV/Å. Atoms tagged 0 stayed where the potentials put them, and those tagged 2 moved as one body. The undoped stacks' and crystalline oxides' values were calculated beforehand in our DFT code, with the same PAW files. A threshold shift is the vacuum step of a blank, which is the same stack with a layer of HfO₂, less this stack's. The learned potential is poor for open 4f shells, so it melted Y in place of Dy, and only the DFT relaxation tells the two apart. There Dy is trivalent, with its 4f electrons held in the core, so their levels are left out of the gap.", "check_against_measurements": "This method missed its check: for six elements, differences between mean shifts were 0.32 V off, where 0.25 was allowed and predicting no change gives 0.44. That supports a large change's direction, and not its size. The other quantities are unchecked. Measured with Al alone, in other stacks: +40 mV for each 10¹⁴/cm² (Suarez-Segovia et al., IEEE Electron Device Letters), and +0.12 V for 0.56 nm of its oxide (Zheng et al., IEEE Transactions on Electron Devices, 2022). Measured with Dy alone, in other stacks: about −0.25 V from a 1 nm cap, of which an unknown share reached the interface (Van Elshocht et al., Journal of Vacuum Science and Technology B 27, 209, 2009).", "limits": "There is no silicon channel, gate metal or fixed charge, and the layer was put at the interface by hand. The potentials have no explicit long-range electrostatics. PET-MAD's energies favour large dipoles more than r²SCAN's do, so it probably exaggerates differences between layers. The slab's free faces can set its gap. The melt's height is fixed by an assumed volume for each oxide, which the added thickness mostly repeats.", "note": "This is one small glass. Its step scatters from glass to glass by 0.6 to 1.2 V, depending on the layer, so only the mean of many is a prediction. A state's shares are as our DFT code divides it among the atoms, and another division would give other shares.", "caution": "Some of these results are doubtful; see the notes after them.", "zero_of_the_shifts": "The blank only adds HfO₂ to HfO₂, which should shift nothing, yet its vacuum step lies 0.26 ± 0.05 V from that of the stack with no layer, for an unknown cause. So the zero of these shifts is unsure by about that much, and those from the blank were mostly more negative than the measured ones.", "threshold_shift_of_all_cells_V": {"mean": -0.287, "standard_error": 0.082, "cells": 128, "mean_from_the_stack_with_no_layer": -0.023}, "r2SCAN": {"vacuum_step_hafnia_less_silica_eV": -1.277, "slab_gap_eV": 4.308, "highest_filled_state_shares": {"Si": 0.01, "O": 0.94, "Hf": 0.03, "Dy": 0.02, "Al": 0.0}, "lowest_empty_state_shares": {"Si": 0.0, "O": 0.39, "Hf": 0.61, "Dy": 0.0, "Al": 0.0}, "threshold_shift_V": -0.635, "largest_force_left_eV_per_angstrom": 0.118, "dopants": {"Al": {"effective_coordination_number": 3.95, "oxygen_bond_angstrom": 1.763, "share_of_its_oxygens_on_Si": 0.62, "share_of_its_oxygens_on_Hf": 0.25}, "Dy": {"effective_coordination_number": 5.45, "oxygen_bond_angstrom": 2.256, "share_of_its_oxygens_on_Si": 0.37, "share_of_its_oxygens_on_Hf": 0.74}}, "Si_O_Si_bridges": 38, "oxygens_on_one_Si": 19, "O_O_bonds": 0}, "structure_from_the_learned_potentials": {"cell_angstrom": [10.5, 10.5, 29.0], "elements": "Si Si O O O O Si Si O Si Si Si O O Si O O O O O Si Si Si O Si Si O O Si Si O Si O O O O O Si Si O O O O O O O O O O O Si O Si O O O Si O O O Si O O O O O O O O Si Si O O O O O O O O Hf Hf O Hf Hf O O Hf O O Hf Hf O O O Hf O O O O O O O Hf O O Hf Hf Hf Hf O O Hf Hf O O O Hf Hf O O O O O O Hf O O Hf Hf O O O O Hf O O Hf O O O Hf O Hf O Dy O O Al Dy O O O O Dy O Dy Dy O O O Al O Dy O", "tags": "01010001011101111101010101100000111011110001101110110101101000011001101012222211222222211221121212121111111222211221222111212212121221111122111111111111111111111111", "positions_angstrom": [[0.085, 1.847, 6.283], [0.919, 7.963, 9.172], [5.733, 1.923, 8.945], [2.286, 4.264, 11.957], [9.48, 2.924, 5.651], [9.494, 8.159, 6.222], [8.336, 3.964, 6.278], [0.589, 8.701, 12.259], [6.788, 7.422, 5.993], [3.224, 3.155, 11.234], [6.908, 1.911, 10.093], [3.326, 2.142, 15.039], [6.843, 3.628, 5.704], [3.769, 7.932, 12.09], [5.104, 7.615, 11.201], [4.652, 3.255, 11.942], [6.166, 8.74, 11.782], [9.756, 8.957, 13.117], [8.656, 5.58, 6.174], [2.448, 1.744, 11.44], [0.212, 9.227, 6.574], [2.558, 4.626, 13.517], [4.4, 2.756, 8.55], [6.886, 4.588, 13.204], [8.275, 7.118, 6.654], [8.959, 6.588, 9.427], [0.468, 8.482, 10.639], [4.267, 8.167, 5.211], [3.259, 9.254, 5.961], [3.869, 7.798, 8.33], [1.657, 8.867, 5.85], [5.261, 3.991, 5.965], [2.952, 1.008, 13.953], [8.509, 6.1, 10.805], [6.108, 0.146, 13.799], [4.216, 2.88, 5.34], [2.443, 8.766, 17.645], [2.832, 0.513, 12.407], [5.842, 10.292, 12.228], [3.461, 3.422, 9.667], [1.594, 2.156, 5.734], [10.28, 0.24, 6.087], [2.362, 7.375, 8.758], [4.763, 8.009, 9.65], [3.597, 3.636, 14.4], [8.092, 7.309, 8.275], [8.298, 1.562, 9.329], [1.604, 9.97, 12.424], [7.053, 3.402, 10.797], [3.715, 9.208, 7.532], [8.685, 3.414, 15.28], [6.657, 0.794, 11.242], [5.203, 6.975, 5.89], [2.942, 3.941, 18.016], [8.313, 3.641, 7.859], [5.686, 6.502, 16.275], [6.667, 7.804, 16.363], [0.012, 2.103, 7.884], [10.47, 6.634, 8.942], [4.516, 6.73, 7.33], [3.172, 1.799, 6.01], [5.078, 5.465, 5.265], [3.427, 1.845, 7.621], [1.33, 7.345, 12.778], [9.813, 3.553, 10.052], [3.462, 0.288, 5.454], [4.916, 3.97, 7.577], [10.353, 7.448, 18.478], [4.26, 0.002, 11.919], [9.313, 2.744, 8.752], [2.875, 7.427, 13.316], [0.502, 9.185, 8.192], [2.75, 8.264, 14.687], [4.373, 4.28, 21.976], [1.896, 2.525, 23.734], [4.705, 6.03, 23.788], [9.955, 2.523, 23.788], [1.896, 6.027, 23.734], [3.109, 0.85, 18.13], [9.252, 5.956, 17.679], [3.262, 9.527, 22.261], [7.145, 9.528, 23.732], [5.85, 7.776, 23.362], [0.598, 4.272, 23.363], [4.372, 0.778, 21.977], [1.845, 7.778, 21.775], [0.598, 7.774, 23.362], [5.622, 5.817, 19.761], [8.158, 9.436, 20.063], [0.601, 0.773, 23.364], [8.513, 9.526, 22.261], [4.657, 1.886, 15.903], [2.748, 6.176, 16.773], [9.625, 0.774, 21.976], [4.403, 2.436, 18.271], [7.095, 7.773, 21.775], [3.099, 9.626, 20.088], [1.896, 9.525, 23.734], [0.309, 0.888, 17.841], [7.147, 6.029, 23.735], [5.464, 4.175, 17.655], [0.457, 9.713, 19.854], [6.91, 4.28, 19.673], [8.274, 2.517, 20.172], [5.751, 2.539, 19.774], [4.277, 5.808, 18.064], [1.791, 4.096, 19.696], [3.261, 6.029, 22.261], [5.848, 0.776, 23.363], [4.704, 9.526, 23.788], [7.143, 2.525, 23.733], [4.322, 9.655, 18.297], [6.926, 0.754, 19.647], [9.956, 6.024, 23.786], [1.845, 4.276, 21.778], [5.723, 9.587, 19.792], [8.512, 2.523, 22.262], [8.512, 6.024, 22.26], [4.702, 2.53, 23.789], [0.515, 2.46, 19.868], [3.092, 2.524, 20.11], [8.158, 6.091, 20.046], [9.623, 4.272, 21.977], [10.498, 9.135, 15.87], [3.262, 2.528, 22.261], [7.095, 0.776, 21.776], [8.241, 4.18, 18.203], [5.847, 4.278, 23.364], [6.543, 0.647, 15.672], [7.092, 4.278, 21.778], [2.821, 5.91, 19.872], [1.845, 0.778, 21.776], [9.623, 7.775, 21.974], [6.646, 7.669, 19.717], [0.082, 6.266, 16.223], [9.819, 2.888, 16.379], [9.512, 2.539, 18.501], [7.257, 2.586, 15.52], [4.374, 7.778, 21.974], [9.955, 9.524, 23.787], [1.68, 0.743, 19.597], [7.619, 7.579, 17.777], [1.56, 7.758, 16.205], [4.837, 7.699, 18.499], [1.369, 4.416, 16.367], [0.252, 4.577, 18.396], [7.782, 7.914, 15.202], [5.908, 4.452, 11.775], [0.22, 0.938, 15.689], [5.678, 0.806, 17.898], [8.247, 4.929, 15.716], [8.489, 0.116, 15.333], [9.313, 3.071, 13.842], [6.07, 4.562, 15.222], [8.255, 0.931, 18.147], [9.498, 9.505, 18.313], [8.897, 4.135, 11.948], [1.183, 4.693, 14.264], [1.967, 2.262, 15.889], [3.474, 5.957, 13.652], [9.055, 9.011, 14.74], [5.499, 6.07, 11.248], [1.672, 7.907, 19.598], [5.884, 9.247, 16.501]]}, "structure_after_r2SCAN": {"cell_angstrom": [10.5, 10.5, 29.0], "elements": "Si Si O O O O Si Si O Si Si Si O O Si O O O O O Si Si Si O Si Si O O Si Si O Si O O O O O Si Si O O O O O O O O O O O Si O Si O O O Si O O O Si O O O O O O O O Si Si O O O O O O O O Hf Hf O Hf Hf O O Hf O O Hf Hf O O O Hf O O O O O O O Hf O O Hf Hf Hf Hf O O Hf Hf O O O Hf Hf O O O O O O Hf O O Hf Hf O O O O Hf O O Hf O O O Hf O Hf O Dy O O Al Dy O O O O Dy O Dy Dy O O O Al O Dy O", "tags": "01010001011101111101010101100000111011110001101110110101101000011001101012222211222222211221121212121111111222211221222111212212121221111122111111111111111111111111", "positions_angstrom": [[0.085, 1.847, 6.283], [0.904, 7.925, 9.121], [5.733, 1.923, 8.945], [2.274, 4.159, 11.863], [9.48, 2.924, 5.651], [9.494, 8.159, 6.222], [8.336, 3.964, 6.278], [0.689, 8.594, 12.156], [6.788, 7.422, 5.993], [3.244, 3.077, 11.172], [6.946, 1.874, 10.046], [3.409, 1.95, 14.865], [6.843, 3.628, 5.704], [3.956, 7.87, 12.157], [5.2, 7.535, 11.15], [4.677, 3.183, 11.873], [6.311, 8.645, 11.65], [9.905, 8.843, 13.074], [8.656, 5.58, 6.174], [2.509, 1.642, 11.344], [0.212, 9.227, 6.574], [2.543, 4.506, 13.414], [4.4, 2.756, 8.55], [6.918, 4.464, 13.131], [8.275, 7.118, 6.654], [8.97, 6.574, 9.409], [0.404, 8.426, 10.569], [4.267, 8.167, 5.211], [3.259, 9.254, 5.961], [3.869, 7.798, 8.33], [1.657, 8.867, 5.85], [5.261, 3.991, 5.965], [3.243, 0.804, 13.758], [8.552, 6.091, 10.802], [6.105, -0.025, 13.663], [4.216, 2.88, 5.34], [2.542, 8.517, 17.454], [2.973, 0.373, 12.22], [5.924, 10.182, 12.073], [3.452, 3.435, 9.63], [1.594, 2.156, 5.734], [10.28, 0.24, 6.087], [2.362, 7.375, 8.758], [4.764, 7.977, 9.643], [3.554, 3.496, 14.306], [8.092, 7.309, 8.275], [8.317, 1.531, 9.26], [1.741, 9.836, 12.294], [7.106, 3.355, 10.748], [3.715, 9.208, 7.532], [8.763, 3.157, 15.142], [6.768, 0.733, 11.178], [5.203, 6.975, 5.89], [3.062, 3.609, 17.778], [8.313, 3.641, 7.859], [5.753, 6.183, 16.119], [6.736, 7.487, 16.161], [0.012, 2.103, 7.884], [10.463, 6.595, 8.863], [4.516, 6.73, 7.33], [3.172, 1.799, 6.01], [5.078, 5.465, 5.265], [3.427, 1.845, 7.621], [1.452, 7.212, 12.555], [9.82, 3.533, 10.048], [3.462, 0.288, 5.454], [4.916, 3.97, 7.577], [10.559, 7.151, 18.231], [4.37, -0.111, 11.614], [9.313, 2.744, 8.752], [2.939, 7.289, 13.236], [0.502, 9.185, 8.192], [2.695, 8.07, 14.62], [4.544, 3.95, 21.744], [2.068, 2.195, 23.502], [4.876, 5.7, 23.556], [10.126, 2.193, 23.556], [2.068, 5.698, 23.502], [3.262, 0.542, 17.891], [9.328, 5.644, 17.56], [3.434, 9.197, 22.029], [7.316, 9.199, 23.5], [6.022, 7.446, 23.13], [0.77, 3.942, 23.131], [4.544, 0.448, 21.745], [2.016, 7.448, 21.543], [0.769, 7.444, 23.13], [5.784, 5.535, 19.589], [8.296, 9.115, 19.851], [0.772, 0.443, 23.132], [8.684, 9.196, 22.028], [4.755, 1.813, 15.748], [2.783, 5.903, 16.685], [9.796, 0.444, 21.744], [4.536, 2.132, 18.072], [7.267, 7.444, 21.543], [3.258, 9.319, 19.867], [2.068, 9.195, 23.502], [0.456, 0.575, 17.639], [7.318, 5.699, 23.503], [5.62, 3.892, 17.572], [0.62, 9.382, 19.658], [7.013, 3.948, 19.444], [8.425, 2.188, 19.959], [5.902, 2.187, 19.574], [4.38, 5.516, 17.905], [1.938, 3.762, 19.477], [3.433, 5.699, 22.029], [6.019, 0.446, 23.131], [4.876, 9.196, 23.556], [7.314, 2.195, 23.5], [4.454, 9.344, 18.024], [7.08, 0.436, 19.42], [10.127, 5.694, 23.554], [2.016, 3.946, 21.546], [5.866, 9.295, 19.516], [8.683, 2.193, 22.03], [8.684, 5.694, 22.028], [4.874, 2.2, 23.557], [0.683, 2.127, 19.671], [3.256, 2.202, 19.879], [8.342, 5.787, 19.765], [9.794, 3.942, 21.745], [10.484, 8.846, 15.804], [3.434, 2.199, 22.028], [7.266, 0.446, 21.544], [8.374, 3.83, 18.018], [6.019, 3.948, 23.132], [6.621, 0.404, 15.528], [7.264, 3.948, 21.546], [2.996, 5.565, 19.678], [2.017, 0.449, 21.544], [9.795, 7.445, 21.742], [6.766, 7.378, 19.511], [0.11, 5.937, 16.07], [9.916, 2.592, 16.2], [9.664, 2.222, 18.324], [7.349, 2.312, 15.381], [4.545, 7.448, 21.742], [10.126, 9.194, 23.555], [1.837, 0.402, 19.37], [7.708, 7.277, 17.561], [1.545, 7.446, 16.126], [4.899, 7.391, 18.352], [1.442, 4.114, 16.198], [0.373, 4.269, 18.238], [7.819, 7.621, 14.979], [5.944, 4.373, 11.699], [0.267, 0.632, 15.501], [5.83, 0.526, 17.624], [8.294, 4.647, 15.605], [8.52, -0.156, 15.167], [9.352, 2.845, 13.688], [6.104, 4.22, 15.106], [8.408, 0.616, 17.935], [9.664, 9.192, 18.123], [8.945, 4.106, 11.93], [1.155, 4.58, 14.128], [2.007, 1.951, 15.646], [3.496, 5.804, 13.55], [9.094, 8.741, 14.62], [5.565, 5.984, 11.158], [1.863, 7.584, 19.378], [5.927, 8.916, 16.306]]}, "notes_on_the_results": {"known_limit": "Where our DFT code holds a lanthanide's 4f shell in the core, it uses pslibrary's PAW files with an added f projector. That projector was set by agreement with VASP, so a repeat in VASP isn't wholly independent. "}, "run_times": ["melt and quench of 2 cells with the learned potential PET-MAD, 64 runs (164 atoms): 2,226 to 5,604 s each on 4 vCPUs (AMD EPYC, Intel Xeon).", "r²SCAN relaxation in our DFT code, 128 runs (164 atoms): 126 to 999 s each on 16 vCPUs (AMD EPYC, Intel Xeon).", "HSE06 single point in our DFT code, 4 runs (164 atoms): 630 to 1,630 s each on 16 vCPUs (AMD EPYC, Intel Xeon)."]}